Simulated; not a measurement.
{"material": "amorphous SiO₂/largely crystalline HfO₂ with an oxide layer of 50% Po and 50% Th", "family": "dipole layers between amorphous silica and largely crystalline hafnia", "design": {"dopant": "Th", "codopant": "Po", "share": 50}, "added_cations_1e14_per_cm2": {"Po": 3.63, "Th": 3.63}, "method": "Learned potentials made this structure. NEP89 quenched the two films, and PET-MAD relaxed them, and then, with every mass set to 25 u, melted the middle of the stack at 5000 K, held it at 3200 K for 4.5 ps, cooled it to 1400 K in 9 ps and then to 100 K, and relaxed it. r²SCAN at 500 eV (PAW, Γ point, dipole correction) then relaxed it for up to 12 steps, towards 0.12 eV/Å. Atoms tagged 0 stayed where the potentials put them, and those tagged 2 moved as one body. The undoped stacks' and crystalline oxides' values were calculated beforehand in the DFT code, with the same PAW files. A threshold shift is the vacuum step of a blank, which is the same stack with a layer of HfO₂, less this stack's.", "check_against_measurements": "This method missed its check: for six elements, differences between mean shifts were 0.32 V off, where 0.25 was allowed and predicting no change gives 0.44. That supports a large change's direction, and not its size. The other quantities are unchecked. No measured shift was compared for Po. No measured shift was compared for Th.", "limits": "There is no silicon channel, gate metal or fixed charge, and the layer was put at the interface by hand. The potentials have no explicit long-range electrostatics. PET-MAD's energies favour large dipoles more than r²SCAN's do, so it probably exaggerates differences between layers. The slab's free faces can set its gap. The melt's height is fixed by an assumed volume for each oxide, which the added thickness mostly repeats.", "note": "This is one small glass. Its step scatters from glass to glass by 0.6 to 1.2 V, depending on the layer, so only the mean of many is a prediction. A state's shares are as the DFT code divides it among the atoms, and another division would give other shares.", "zero_of_the_shifts": "The blank only adds HfO₂ to HfO₂, which should shift nothing, yet its vacuum step lies 0.26 ± 0.05 V from that of the stack with no layer, for an unknown cause. So the zero of these shifts is unsure by about that much, and those from the blank were mostly more negative than the measured ones.", "threshold_shift_of_all_cells_V": {"mean": -0.834, "standard_error": 0.07, "cells": 127, "mean_from_the_stack_with_no_layer": -0.569}, "r2SCAN": {"vacuum_step_hafnia_less_silica_eV": -0.071, "slab_gap_eV": 3.274, "highest_filled_state_shares": {"Si": 0.0, "O": 0.95, "Hf": 0.04, "Po": 0.0, "Th": 0.0}, "lowest_empty_state_shares": {"Si": 0.04, "O": 0.48, "Hf": 0.0, "Po": 0.47, "Th": 0.0}, "threshold_shift_V": -2.012, "largest_force_left_eV_per_angstrom": 0.072, "dopants": {"Po": {"effective_coordination_number": 3.53, "oxygen_bond_angstrom": 2.063, "share_of_its_oxygens_on_Si": 0.13, "share_of_its_oxygens_on_Hf": 0.53}, "Th": {"effective_coordination_number": 5.53, "oxygen_bond_angstrom": 2.317, "share_of_its_oxygens_on_Si": 0.2, "share_of_its_oxygens_on_Hf": 0.65}}, "Si_O_Si_bridges": 45, "oxygens_on_one_Si": 6, "O_O_bonds": 0}, "structure_from_the_learned_potentials": {"cell_angstrom": [10.5, 10.5, 30.0], "elements": "Si Si Si O O Si O Si O O O O O Si O Si O Si O O O Si O O Si O O O O O Si Si Si O Si Si O Si O O O O Si O Si O O O O O Si Si O O O Si Si O O O Si O O Si O O O O O O O O Hf O O O Hf O O O O O O O O O O O Hf Hf O O O O Hf O Hf Hf Hf Hf Hf O O O O Hf O Hf O Hf Hf O O O O Hf O O Hf O Hf Hf Hf O O Hf Hf O Hf Hf O O O O Hf O O O O O O O O O Po O O O O O Th O O O Th O Po Po O O Po O O Th O O O Th", "tags": "100000100111101010100010000011111100110000011010001111111110111101101000122212212212222111111221112121211212122211211122211221112212212111221221111111111111111111111111", "positions_angstrom": [[4.338, 5.876, 11.978], [4.351, 6.326, 8.958], [2.448, 8.462, 8.109], [2.838, 4.144, 6.269], [7.627, 9.33, 5.411], [5.653, 1.527, 7.858], [5.116, 0.8, 9.181], [7.677, 0.293, 6.105], [6.146, 0.677, 6.539], [0.648, 4.469, 12.621], [5.111, 9.182, 10.712], [3.865, 6.36, 10.498], [5.921, 5.369, 11.769], [7.079, 5.138, 6.211], [7.575, 9.964, 11.175], [1.261, 4.443, 6.518], [1.928, 4.02, 10.414], [0.442, 7.311, 6.459], [4.289, 1.205, 13.155], [1.574, 8.473, 6.725], [0.241, 3.421, 5.717], [9.214, 2.897, 6.034], [4.165, 6.949, 13.145], [8.537, 1.519, 5.374], [8.112, 7.9, 6.041], [5.745, 7.101, 8.799], [7.882, 7.853, 7.662], [10.353, 6.924, 7.91], [9.808, 3.988, 10.398], [10.188, 10.265, 11.83], [0.078, 7.575, 9.38], [9.099, 10.087, 10.647], [7.319, 6.191, 11.617], [0.425, 6.224, 10.207], [7.291, 6.694, 8.651], [4.309, 4.074, 6.947], [0.584, 5.7, 18.552], [6.351, 9.126, 11.794], [3.362, 9.729, 8.457], [4.557, 2.524, 7.259], [8.149, 4.062, 5.649], [8.451, 0.153, 7.523], [8.473, 1.536, 8.391], [9.472, 8.618, 9.951], [4.156, 10.209, 9.836], [7.405, 5.312, 7.803], [1.43, 8.459, 9.372], [3.285, 7.091, 8.023], [7.002, 2.208, 8.461], [9.685, 7.836, 5.607], [5.687, 0.734, 13.836], [9.641, 4.222, 12.01], [7.886, 6.374, 10.1], [3.422, 4.568, 12.423], [9.013, 2.948, 12.735], [7.932, 2.573, 13.89], [2.894, 0.867, 12.44], [9.13, 0.955, 9.768], [2.157, 10.208, 13.324], [4.376, 4.826, 8.382], [2.039, 3.812, 12.018], [8.606, 5.494, 12.385], [2.052, 2.241, 12.359], [0.637, 4.661, 9.69], [0.984, 4.418, 8.138], [3.106, 0.319, 10.907], [5.86, 9.67, 13.264], [9.368, 2.627, 7.631], [6.822, 1.65, 13.139], [7.318, 6.586, 5.476], [1.026, 5.926, 5.881], [5.529, 4.662, 6.021], [1.4, 9.78, 20.523], [3.911, 6.421, 22.803], [6.398, 1.174, 24.562], [3.911, 9.92, 22.805], [6.692, 2.917, 20.524], [6.441, 6.421, 22.605], [1.194, 6.417, 22.626], [5.282, 4.454, 20.897], [6.397, 4.672, 24.56], [3.599, 1.167, 24.623], [5.238, 1.241, 21.012], [8.838, 8.168, 24.626], [1.153, 4.667, 24.582], [6.398, 8.177, 24.555], [9.168, 2.914, 22.811], [8.121, 2.854, 18.949], [6.57, 10.063, 20.579], [6.991, 6.633, 20.513], [8.55, 4.462, 17.079], [0.036, 4.675, 20.922], [5.753, 0.751, 15.428], [6.44, 9.928, 22.601], [2.45, 6.418, 24.206], [0.376, 8.155, 17.403], [1.422, 6.426, 20.39], [9.318, 4.62, 19.034], [10.285, 1.166, 23.106], [9.383, 1.253, 19.363], [7.691, 9.919, 24.19], [0.308, 10.339, 18.784], [1.195, 9.919, 22.625], [2.588, 4.755, 20.601], [7.217, 3.903, 14.527], [2.45, 2.916, 24.206], [5.372, 8.228, 20.993], [10.282, 4.665, 23.108], [5.514, 2.521, 18.872], [7.691, 6.418, 24.193], [2.45, 9.918, 24.206], [9.167, 9.916, 22.809], [0.855, 0.793, 15.978], [2.827, 2.94, 18.811], [6.442, 2.917, 22.603], [1.489, 3.008, 20.494], [7.855, 1.115, 20.739], [2.764, 9.699, 18.844], [7.69, 2.915, 24.192], [3.598, 8.168, 24.622], [5.029, 4.67, 23.086], [1.556, 6.556, 16.852], [1.608, 9.852, 17.12], [1.195, 2.912, 22.624], [3.913, 2.919, 22.807], [4.225, 8.194, 19.233], [3.939, 1.117, 19.182], [2.995, 3.069, 15.084], [5.028, 8.172, 23.084], [5.03, 1.17, 23.086], [7.804, 4.73, 20.519], [1.154, 8.169, 24.583], [8.837, 4.665, 24.624], [0.134, 8.149, 20.873], [10.284, 8.168, 23.108], [2.871, 6.651, 18.652], [0.058, 1.122, 21.034], [7.794, 8.522, 20.296], [1.154, 1.17, 24.583], [8.84, 1.164, 24.624], [5.604, 6.536, 19.119], [9.168, 6.418, 22.814], [3.597, 4.67, 24.621], [3.072, 0.992, 17.204], [1.811, 2.512, 16.576], [8.12, 0.396, 17.996], [8.114, 7.694, 16.491], [0.245, 5.712, 15.688], [6.055, 6.257, 15.24], [2.661, 8.095, 20.712], [7.122, 2.156, 16.872], [6.959, 7.663, 12.168], [8.537, 1.85, 15.186], [10.218, 8.315, 14.15], [8.541, 5.817, 15.388], [5.324, 3.84, 16.781], [8.917, 8.439, 18.188], [4.726, 4.528, 15.0], [5.289, 10.056, 19.058], [0.134, 2.857, 18.965], [0.834, 8.737, 12.668], [2.395, 8.347, 15.992], [3.43, 5.813, 16.055], [4.256, 4.72, 18.876], [8.55, 6.547, 19.027], [4.808, 8.285, 17.264], [2.534, 1.144, 20.608], [4.649, 8.017, 15.262]]}, "structure_after_r2SCAN": {"cell_angstrom": [10.5, 10.5, 30.0], "elements": "Si Si Si O O Si O Si O O O O O Si O Si O Si O O O Si O O Si O O O O O Si Si Si O Si Si O Si O O O O Si O Si O O O O O Si Si O O O Si Si O O O Si O O Si O O O O O O O O Hf O O O Hf O O O O O O O O O O O Hf Hf O O O O Hf O Hf Hf Hf Hf Hf O O O O Hf O Hf O Hf Hf O O O O Hf O O Hf O Hf Hf Hf O O Hf Hf O Hf Hf O O O O Hf O O O O O O O O O Po O O O O O Th O O O Th O Po Po O O Po O O Th O O O Th", "tags": "100000100111101010100010000011111100110000011010001111111110111101101000122212212212222111111221112121211212122211211122211221112212212111221221111111111111111111111111", "positions_angstrom": [[4.337, 5.911, 11.958], [4.351, 6.326, 8.958], [2.448, 8.462, 8.109], [2.838, 4.144, 6.269], [7.627, 9.33, 5.411], [5.653, 1.527, 7.858], [5.124, 0.793, 9.173], [7.677, 0.293, 6.105], [6.146, 0.677, 6.539], [0.663, 4.535, 12.586], [5.067, 9.182, 10.712], [3.842, 6.361, 10.479], [5.912, 5.378, 11.748], [7.079, 5.138, 6.211], [7.534, 9.95, 11.068], [1.261, 4.443, 6.518], [1.956, 4.053, 10.408], [0.442, 7.311, 6.459], [4.374, 1.254, 13.023], [1.574, 8.473, 6.725], [0.241, 3.421, 5.717], [9.214, 2.897, 6.034], [4.162, 7.054, 13.041], [8.537, 1.519, 5.374], [8.112, 7.9, 6.041], [5.745, 7.101, 8.799], [7.882, 7.853, 7.662], [10.353, 6.924, 7.91], [9.824, 3.998, 10.375], [10.125, 10.248, 11.869], [0.081, 7.582, 9.38], [9.088, 10.09, 10.642], [7.316, 6.188, 11.606], [0.433, 6.237, 10.208], [7.291, 6.694, 8.651], [4.309, 4.074, 6.947], [0.78, 5.577, 18.451], [6.338, 9.126, 11.755], [3.362, 9.729, 8.457], [4.557, 2.524, 7.259], [8.149, 4.062, 5.649], [8.451, 0.153, 7.523], [8.473, 1.536, 8.391], [9.478, 8.628, 9.936], [4.139, 10.224, 9.832], [7.405, 5.312, 7.803], [1.436, 8.456, 9.37], [3.285, 7.091, 8.023], [7.002, 2.208, 8.461], [9.685, 7.836, 5.607], [5.755, 0.779, 13.737], [9.665, 4.232, 11.988], [7.895, 6.371, 10.093], [3.426, 4.624, 12.441], [9.115, 2.925, 12.7], [8.051, 2.456, 13.836], [2.929, 0.927, 12.405], [9.141, 0.961, 9.76], [2.196, 10.287, 13.306], [4.376, 4.826, 8.382], [2.057, 3.862, 12.016], [8.598, 5.476, 12.367], [2.081, 2.298, 12.358], [0.656, 4.678, 9.69], [0.984, 4.418, 8.138], [3.08, 0.369, 10.865], [5.896, 9.688, 13.23], [9.368, 2.627, 7.631], [6.934, 1.607, 13.0], [7.318, 6.586, 5.476], [1.026, 5.926, 5.881], [5.529, 4.662, 6.021], [1.607, 9.653, 20.432], [4.149, 6.304, 22.709], [6.636, 1.058, 24.468], [4.149, 9.804, 22.71], [6.896, 2.803, 20.446], [6.679, 6.305, 22.511], [1.432, 6.3, 22.532], [5.496, 4.331, 20.797], [6.636, 4.556, 24.465], [3.837, 1.051, 24.528], [5.452, 1.129, 20.902], [9.076, 8.052, 24.531], [1.391, 4.551, 24.488], [6.636, 8.061, 24.461], [9.406, 2.798, 22.716], [8.326, 2.739, 18.894], [6.778, 9.952, 20.485], [7.21, 6.535, 20.41], [8.672, 4.315, 17.012], [0.24, 4.554, 20.814], [5.831, 0.89, 15.318], [6.678, 9.812, 22.507], [2.688, 6.302, 24.111], [0.539, 8.056, 17.315], [1.638, 6.318, 20.304], [9.509, 4.519, 18.97], [10.524, 1.049, 23.011], [9.574, 1.134, 19.299], [7.929, 9.803, 24.096], [0.471, 10.199, 18.71], [1.433, 9.803, 22.53], [2.789, 4.637, 20.509], [7.334, 3.75, 14.533], [2.688, 2.8, 24.111], [5.615, 8.116, 20.889], [10.521, 4.549, 23.014], [5.721, 2.406, 18.767], [7.929, 6.302, 24.098], [2.688, 9.802, 24.112], [9.405, 9.8, 22.714], [0.971, 0.734, 15.964], [3.017, 2.827, 18.716], [6.681, 2.801, 22.508], [1.684, 2.889, 20.406], [8.064, 1.001, 20.68], [2.95, 9.578, 18.738], [7.929, 2.799, 24.097], [3.836, 8.052, 24.528], [5.267, 4.554, 22.992], [1.681, 6.463, 16.751], [1.764, 9.752, 17.047], [1.433, 2.796, 22.529], [4.152, 2.803, 22.712], [4.431, 8.076, 19.137], [4.142, 0.993, 19.091], [3.137, 2.996, 15.058], [5.266, 8.056, 22.99], [5.268, 1.054, 22.991], [8.014, 4.633, 20.439], [1.392, 8.053, 24.488], [9.075, 4.549, 24.529], [0.352, 8.021, 20.766], [10.522, 8.052, 23.013], [3.069, 6.528, 18.557], [0.281, 1.022, 20.934], [8.026, 8.436, 20.141], [1.392, 1.053, 24.488], [9.078, 1.048, 24.53], [5.819, 6.416, 19.026], [9.406, 6.301, 22.719], [3.835, 4.553, 24.526], [3.248, 0.89, 17.11], [1.969, 2.406, 16.559], [8.277, 0.265, 17.96], [8.212, 7.635, 16.403], [0.333, 5.671, 15.607], [6.165, 6.153, 15.036], [2.882, 7.984, 20.624], [7.3, 2.111, 16.821], [6.968, 7.672, 12.131], [8.66, 1.666, 15.083], [10.289, 8.457, 14.231], [8.576, 5.725, 15.378], [5.492, 3.817, 16.713], [9.076, 8.354, 18.071], [4.834, 4.416, 14.947], [5.475, 9.933, 18.972], [0.332, 2.73, 18.86], [0.857, 8.832, 12.727], [2.552, 8.282, 15.866], [3.551, 5.749, 15.9], [4.444, 4.614, 18.811], [8.745, 6.439, 18.891], [4.981, 8.156, 17.184], [2.748, 1.019, 20.504], [4.756, 7.926, 15.182]]}, "run_times": ["melt and quench of 2 cells with the learned potential PET-MAD, 64 runs (168 atoms): 4,283 to 6,099 s each on 4 vCPUs (AMD EPYC).", "r²SCAN relaxation, 128 runs (168 atoms): 510 to 3,477 s each on 16 vCPUs (AMD EPYC, Intel Xeon).", "HSE06 single point, 4 runs (168 atoms): 760 to 1,526 s each on 16 vCPUs (AMD EPYC, Intel Xeon)."]}